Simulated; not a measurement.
{"formula": "ZnMo2O7", "space_group": "P2_1", "property": "point defect", "of": {"defect": "interstitial H"}, "method": {"name": "DD-RSH-CAM supercell at one k-point, with the atoms held where r²SCAN left them after a search in PBEsol, and corrected for its size", "program": "VASP 6.6.1, with our DFT code for the band gap and the permittivities, and pydefect 0.10.1 for the correction"}, "notes": ["Charges from +1 to −1 were calculated, in a supercell of 60 atoms whose images lie 9.8 Å apart. There, at one mean-value k-point, away from Γ, VASP relaxed eleven defect structures with PBEsol, and then, with r²SCAN, the best at each charge that the defect held. A relaxation stops, often at its first step in the second functional, once it is predicted to gain under 4 meV more in the first or 8 meV in the second, and that gain is counted. One that runs out of steps may have up to 50 meV left. The size correction (after Kumagai and Oba) uses a static permittivity of 6.3 to 8.3 by axis.", "VASP then ran DD-RSH-CAM on four of the defect's structures and on the perfect cell, with the atoms held. Those are the states that were stable in r²SCAN or might become so, and the hybrid hasn't tested any other charge. The valence-band top is the perfect cell's highest level, moved by r²SCAN's step from its k-point to the true top, and the gap of 7.1 eV is DD-RSH-CAM's by our DFT code. DD-RSH-CAM's share of exact exchange falls from 100% at short range to 32% at long range, which is the inverse of the crystal's electronic permittivity, and is half way between at 0.4 Å. Where a band edge is made of d levels whose shell isn't full, DD-RSH-CAM's gap can be far too wide: by 1 to 3 eV in the monoxides from MnO to NiO (Liu et al., 2020, J. Phys.: Condens. Matter 32, 015502). In our tests it is 0.7 eV too wide in TiO₂, whose shell is empty, and in LiCoO₂, whose cobalt has no moment, it is 6.5 eV where HSE06 gives 4.2.", "Only its likeliest places were calculated, so a lower one may have been missed. Only the nearest neighbours are listed, so longer bonds may be left out.", "The remaining notes are on the crystal's structure and ground state.", "In a wide-gap oxide of Ti, V, Nb, Ta, Mo or W, the gap in r²SCAN is typically 0 to 15% below the measured edge of absorption, by our tests."], "caution": "Some of these results are doubtful; see the notes after them.", "values": {"host_band_gap_eV": 7.06, "stable_charges": [1, 0, -1], "transition_levels": [{"charges": "+1/0", "above_valence_band_eV": 4.58, "below_conduction_band_eV": 2.49}, {"charges": "0/-1", "above_valence_band_eV": 6.96, "below_conduction_band_eV": 0.1}]}, "structure": {"cell": {"a": 5.303, "b": 8.843, "c": 7.757, "beta": 84.76}, "sites": [["Zn", "2a", 0.148, 0, 0.3988], ["Mo", "2a", 0.3249, 0.4749, 0.8893], ["Mo", "2a", 0.3853, 0.6155, 0.3385], ["O", "2a", 0.0248, 0.5058, 0.8195], ["O", "2a", 0.1965, 0.4894, 0.4658], ["O", "2a", 0.2543, 0.7882, 0.409], ["O", "2a", 0.3099, 0.0889, 0.5983], ["O", "2a", 0.4023, 0.2853, 0.8654], ["O", "2a", 0.3266, 0.5333, 0.1191], ["O", "2a", 0.4558, 0.0772, 0.244]], "relaxed_in": "r²SCAN", "starting_structure": "a calculated one from the Alexandria database"}, "ground_state": {"method": "r²SCAN", "program": "our DFT code", "energy_above_hull_meV_per_atom": 52, "magnetic_order": "none"}, "notes_on_the_results": {"notes": ["As the Fermi level rises through the gap, the defect's charge goes from +1 to 0, then −1. (+1/0) lies 4.58 eV above the valence-band top and 2.49 eV below the conduction-band bottom. (0/−1) lies 6.96 eV above the valence-band top and 0.10 eV below the conduction-band bottom.", "Counting from the valence-band top, the study from r²SCAN's energies, in HSE06's gap of 4.9 eV, has (+1/0) at 3.48 eV; (0/−1) at 4.57 eV. That puts (+1/0) 1.37 eV and (0/−1) 0.28 eV below HSE06's conduction-band bottom.", "At a charge of +1, it has 1 O at 0.98 Å. At a charge of 0, with one unpaired electron and 74% of the atoms' spin on one Mo, it has 1 O at 0.98 Å. At a charge of −1, it has 1 O at 0.98 Å.", "At a charge of −1, DD-RSH-CAM leaves a force of 2.0 eV/Å, net of any in the perfect cell, on an atom, so that state might gain up to some tenths of an eV by relaxing.", "At a charge of +1 at least one starting structure didn't settle, or rearranged the whole cell, and is left out. In r²SCAN the lowest state at a charge of −1 came from the proton's own structure, and lies 0.32 eV below the best from the other starting structures. From +1 to that state the H stays bonded to O, and the highest filled orbital then has its largest share, 38%, on one Mo.", "The level (0/−1) lies so near the conduction-band bottom that the charge −1 may not be stable. In the study in r²SCAN, the last electron at a charge of −1 is bound hardly more deeply, if at all, than one that traps itself in the perfect crystal, which gains 0.72 eV with its self-interaction avoided. So it may belong or pass to the host, and that charge may not be stable.", "The remaining notes are on the crystal's structure and ground state.", "The crystal's relaxation moved far from the starting structure."], "on_the_method": {"known_error": "This sort of defect wasn't checked systematically, but donors' levels deeper than 0.1 eV were 0.4 eV from measured ones on average, and anion vacancies' 0.2 eV."}}, "run_times": {"this_property": ["Our DFT code, r²SCAN DFPT permittivity and Born charges with their ground state (20 atoms, 36 k-points, further k-points of its own for the field's response): 19 s on 16 vCPUs (AMD EPYC).", "Our DFT code, RPA@r²SCAN dielectric matrix at one q-point with its ground state (20 atoms, 2 k-points, 1,511 empty bands, 150 eV screening cutoff): 2.0 min on 16 vCPUs (Intel Xeon).", "Our DFT code, DD-RSH-CAM single point (20 atoms, 20 k-points): 1.7 min on 16 vCPUs (Intel Xeon 6975P-C).", "Our DFT code, DD-RSH-CAM's screened stand-in single point with band energies (20 atoms, 20 k-points, bands at 4 k-points): 3.7 min on 16 vCPUs (AMD EPYC).", "Our DFT code, r²SCAN single point (20 atoms, 36 k-points): 18 s on 4 vCPUs (AMD EPYC).", "Our DFT code, HSE06 single point with band energies (20 atoms, 20 k-points, bands at 4 k-points): 2.8 min on 16 vCPUs (Intel Xeon).", "Our DFT code, r²SCAN single point with band energies (20 atoms, 60 k-points, bands at 4 k-points): 26 s on 4 vCPUs (AMD EPYC).", "Our DFT code, r²SCAN DFPT Γ-point phonons, permittivity and Born charges with their ground state (20 atoms, 36 k-points, further k-points of its own for the field's response): 78 s on 16 vCPUs (AMD EPYC).", "pydefect, finite-size charge corrections, 15 runs: 2 to 3 s each on 4 vCPUs, summing to 36 s.", "Its runs, timed or not, include those on the perfect crystal, and the semilocal search for the defect's structures."]}}